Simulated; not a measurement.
{"material": "perovskite NaTaO₃, as a (111) film at −2% biaxial strain", "wanted": "its permittivity, soft modes and gap, as a capacitor's dielectric", "series": ["perovskite NaTaO₃, as a (hkl) film at −2% biaxial strain: the film's plane changes", "perovskite ATaO₃, as a (111) film at −2% biaxial strain: A changes", "perovskite NaTaO₃, as a (111) film under biaxial strain: the strain changes"], "method": "Plane-wave PAW DFT in VASP 6.6.1 (a patched build, r10), at 0 K and without spin, in a neutral periodic cell, Na₄Ta₄O₁₂. It has a cutoff of 600 eV, mostly the GW potentials, a correction for Pulay stress, and 16 k-points, moved a quarter of a step off Γ. The learned potential PET-MAD searched for distortions from 33 shaken starts, and PBEsol relaxed its lowest 2 minima and went on from the lowest. Each functional relaxed the atoms and the lattice itself, and went on downhill wherever a vibration at Γ was unstable, alone or with a strain, whose stiffness was taken from the learned potential. So only distortions with this cell's period were tried. The film is a bulk cell with no surfaces, which can stretch and shear out of its plane. Its strain is counted from the stress-free cell's lattice in the same functional, made cubic at its own volume, and is positive in tension. Force constants are by central differences: along all 57 directions in PBEsol, and along the soft and polar ones (14 in r²SCAN+rVV10 and 12 in the LDA) in the others, with PBEsol's between the rest. Optical permittivities and Born charges are by perturbation theory, which VASP doesn't have for meta-GGAs. So each permittivity that is labelled r²SCAN+rVV10 has that functional's structure and forces, but PBEsol's optical part and Born charges on that structure. For fields of 1 MV/cm, the atoms are relaxed at fixed strain under the field's forces on their zero-field Born charges, with the symmetry that the field leaves. Gaps are on a finer mesh through Γ. A hybrid's is for the r²SCAN+rVV10 structure, as PBEsol's gap there plus the hybrid's change from it on a coarse mesh. The dielectric-dependent hybrid is PBE0 with its share of exact exchange set to 1 over PBEsol's mean optical permittivity there. In r²SCAN+rVV10 the force on an atom of Na has a numerical ripple as it crosses the real-space grid. That was measured by sliding the whole crystal rigidly, at one k-point, and taken off the force constants, though some of it remains in the structure and in the values in a field. ", "definitions": "Permittivities are relative and at fixed strain, for one domain with classical ions at 0 K, and have no part from moving walls, hopping defects or carriers. a, b and c are the conventional axes of the ideal perovskite structure, as this cell deforms them. Where it shears them, values along a, b and c are along the three perpendicular directions that lie nearest to them. A mean is a third of the trace. A numerical range is for every force constant being 0.1 eV/Å² stiffer or softer, and a permittivity is given as over a value where a direction that carries a dipole is too flat to resolve. The permittivity between two fields is the change in electric displacement over the change in field, each applied to the relaxed cell. An axis's soft mode is the lowest transverse vibration that gives at least a tenth of the ions' permittivity along it, or else the one that gives most. Where several give about a tenth, a slight change in the forces can change which that is. Even with no strain, a film's plane can split equal vibrations, and so their share. A negative frequency is an imaginary one. A polar distortion is one that allows a polarisation which the ions on their ideal sites wouldn't, and may be only a dopant's off-centring. Shifts are from the nearest ideal sites, less the anions' mean shift. Their polarisation has no part from the electrons, and includes that of the atoms that move around a dopant or vacancy, which isn't ferroelectricity. Space groups hold within 0.012 Å, and coordinations are Hoppe's effective ones. A cell's framework is the bonds of the cations on Ta's sites, up to 1.3 times each one's mean length. The cell counts as its phase while it keeps most of the ideal framework's bonds, gains few others, and keeps roughly its shape, so it may be tilted, distorted, or rebuilt around a dopant.", "known_errors": ["Against measurements, where the first method is judged by marks that were set beforehand. In these checks alone, a cell with any polar distortion counts as having a 1/ε of 0, since none of the measured crystals is ferroelectric.", "1/ε of titanates and KTaO₃ at room temperature, in r²SCAN+rVV10, PBEsol and the LDA: 5 values are off by a mean 46%, 61% and 32%, or with signs −43%, −61% and −12% (mark 20%). That misses. Scored again afterwards, with each polar cell's own permittivity: 5 values are off by a mean 36%, 42% and 32%, or with signs −33%, −41% and −12%.", "1/ε of rutile, titanates and BaZrO₃ under 50 K, in r²SCAN+rVV10, PBEsol and the LDA: 6 values are off by a mean 32%, 49% and 31%, or with signs −27%, −49% and −2.7% (mark 20%). That misses.", "1/ε between undoped oxides or their axes, in r²SCAN+rVV10, PBEsol and the LDA: 20 changes are off by 23%, 24% and 26% of their mean size (mark 50%); the sign is right in 20, 20 and 20 of 20 (mark 80%). That passes. Scored again afterwards, with each polar cell's own permittivity: 20 changes are off by 24%, 26% and 26% of their mean size; the sign is right in 20, 19 and 20 of 20.", "Whether a crystal, alloy or strained film is ferroelectric when cold, in r²SCAN+rVV10, PBEsol and the LDA: it's right in 17, 15 and 17 of 19 (mark 80%). That passes.", "Anatase's soft mode under strain, with no measurement on strained rutile, in r²SCAN+rVV10, PBEsol and the LDA: 3 changes are off by 113%, 121% and 62% of their mean size (mark 50%); the sign is right in 3, 3 and 3 of 3 (mark 100%). That misses.", "SrTiO₃'s permittivity between ±1 MV/cm at room temperature, from a fit that is probably extrapolated, and which of two directions in rutile a field lowers more, in r²SCAN+rVV10, PBEsol and the LDA: 1 value is off by 39%, 54% and 17%, or with signs 39%, 54% and 17% (mark 30%); the sign is right in 1, 1 and 1 of 1 (mark 100%). That misses.", "Undoped oxides' soft modes at room temperature, in r²SCAN+rVV10, PBEsol and the LDA: 11 values are off by a mean 17%, 27% and 15%, or with signs −14%, −27% and −9% (mark 15%). That misses.", "Lattice constants from rutile to RuO₂, IrO₂ and SnO₂, in r²SCAN+rVV10, PBEsol and the LDA: 6 changes are off by 10%, 17% and 16% of their mean size (mark 20%); the sign is right in 6, 6 and 6 of 6 (mark 100%). That passes.", "Undoped oxides' lattice constants at room temperature, in r²SCAN+rVV10, PBEsol and the LDA: 12 values are off by a mean 0.2%, 0.3% and 1.2%, or with signs −0.2%, −0.3% and −1.2% (mark 0.5%). That passes.", "Undoped oxides' optical permittivity, which for the first method is PBEsol's on its structure, in r²SCAN+rVV10, PBEsol and the LDA: 7 values are off by a mean 15%, 16% and 15%, or with signs 15%, 16% and 15% (mark 10%). That misses.", "Undoped oxides' gaps, mostly optical ones, in HSE06, the dielectric-dependent hybrid, r²SCAN+rVV10, PBEsol and the LDA: 18 values are off by a mean 8%, 6%, 29%, 42% and 40%, or with signs −2.6%, 3.0%, −29%, −42% and −40% (mark 10%); 11 changes are off by 38%, 20%, 38%, 48% and 43% of their mean size (mark 50%); the sign is right in 10, 11, 10, 9 and 10 of 11 (mark 80%). That passes.", "A ferroelectric cell's permittivity is that of one frozen domain. So a dopant or strain that makes it more polar can lower it here, and yet raise it at room temperature, by bringing the Curie point nearer. No such permittivity has a check against measurements.", "A finer k-mesh moved a soft mode's force constant by up to 0.1 eV/Å² in rutile, anatase and SrTiO₃, which is about 3% of a permittivity of 100, and 30% of one of 1,000. Equivalent axes can differ by as much. Four cases were repeated whole on finer meshes, which moved their gaps by under 1%.", "In the first 63 repeats in Quantum ESPRESSO, with other potentials, PBEsol's 1/ε differed by a median 3%. Soft crystals differed more: KTaO₃'s permittivity was about 330 here and 2,500 there, and BaO's 109 and 75.", "The learned potential slightly favours polar forms. Of the first 135 cells that were searched again from another seed, two ended lower, by 1 and 4 meV per formula unit. "], "static_permittivity_along_a_b_c": {"r²SCAN+rVV10": [92.9, 92.9, 80.0], "PBEsol": [118, 118, 98.9], "LDA": [88.3, 88.3, 78.9]}, "optical_permittivity_along_a_b_c": {"PBEsol on the r²SCAN+rVV10 structure": [5.26, 5.26, 5.27], "PBEsol": [5.25, 5.25, 5.26], "LDA": [5.29, 5.29, 5.3]}, "normal to the film": {"static_permittivity's_numerical_range": {"r²SCAN+rVV10": [107, 119], "PBEsol": [136, 158], "LDA": [101]}}, "its_share_of_the_ions'_permittivity": {"r²SCAN+rVV10": [0.44, 0.44, 0.12], "PBEsol": [0.48, 0.48, 0.14], "LDA": [0.39, 0.39, 0.11]}, "the_cell's_lowest_and_highest_optical_vibration_per_cm": {"PBEsol": [61, 949]}, "gap_eV": {"r²SCAN+rVV10": 3.41, "PBEsol": 2.81, "LDA": 2.9, "HSE06": 4.41, "dielectric-dependent hybrid": 4.64}, "dielectric-dependent_hybrid's_share_of_exact_exchange": 0.19, "space_group": {"r²SCAN+rVV10": "P2_1/c", "PBEsol": "P2_1/c", "LDA": "P2_1/c"}, "a_b_c_A": {"r²SCAN+rVV10": [3.842, 3.842, 3.826], "PBEsol": [3.863, 3.863, 3.85], "LDA": [3.823, 3.823, 3.806]}, "angles_deg": {"r²SCAN+rVV10": [88.7, 88.7, 88.5], "PBEsol": [88.7, 88.7, 88.5], "LDA": [88.7, 88.7, 88.4]}, "volume_per_formula_unit_A3": {"r²SCAN+rVV10": 56.43, "PBEsol": 57.39, "LDA": 55.57}, "mean_polar_shift_of_Ta_along_a_b_c_A": {"r²SCAN+rVV10": [0.0, 0.0, 0.0], "PBEsol": [0.0, 0.0, 0.0], "LDA": [0.0, 0.0, 0.0]}, "mean_angle_at_the_anions_that_join_octahedra_deg": {"r²SCAN+rVV10": 153.0, "PBEsol": 155.3, "LDA": 152.7}, "as_a_film": {"normal_along_a_b_c": [0.58, 0.58, 0.58], "mean_stress_in_the_plane_GPa": {"r²SCAN+rVV10": -5.3, "PBEsol": -5.0, "LDA": -5.0}, "energy_over_the_stress-free_cell_meV_per_formula_unit": {"r²SCAN+rVV10": 34.5, "PBEsol": 33.8, "LDA": 32.7}}, "what_explains_them_in_r²SCAN+rVV10": {"by_element": {"Na": {"mean_bond_A": 2.457, "shortest_bond_A": 2.301, "coordination": 7.3, "largest_shift_A": 0.21, "mean_PBEsol_born_charge_along_a_b_c_e": [1.05, 1.05, 1.07]}, "Ta": {"mean_bond_A": 1.973, "shortest_bond_A": 1.967, "coordination": 6.0, "largest_shift_A": 0.0, "mean_PBEsol_born_charge_along_a_b_c_e": [8.23, 8.23, 8.25]}, "O": {"largest_shift_A": 0.46, "mean_PBEsol_born_charge_along_a_b_c_e": [-3.1, -3.1, -3.11]}}, "framework's_bonds": {"ideal": 24, "lost": 0, "new": 0}, "valence_edge": {"over_the_mean_potential_at_the_oxygen_cores_eV": 121.91, "elements'_shares": {"O": 0.98}}, "conduction_edge": {"over_the_mean_potential_at_the_oxygen_cores_eV": 125.32, "elements'_shares": {"Ta": 0.94, "O": 0.05}}}, "changes": {"from": "perovskite NaTaO₃, as a (111) film at 0% biaxial strain", "1000 over the static permittivity normal to the film": {"r²SCAN+rVV10": -0.1, "PBEsol": 0.2, "LDA": 0.0, "methods_agree_on_the_sign": "too close to tell"}, "1000 over the mean static permittivity": {"r²SCAN+rVV10": 2.7, "PBEsol": 2.9, "LDA": 2.8, "methods_agree_on_the_sign": "yes"}, "the gap, in eV": {"r²SCAN+rVV10": 0.14, "PBEsol": 0.15, "LDA": 0.13, "HSE06": 0.15, "dielectric-dependent hybrid": 0.16, "methods_agree_on_the_sign": "yes"}}, "r²SCAN+rVV10_structure": {"cell_A": [[3.893, 3.893, 0.071], [3.79, -3.79, 0.0], [-0.103, -0.103, -7.651]], "fractional_positions": {"Na": "0.9629 0.0091 0.4988; 0.0371 0.9909 0.0012; 0.4629 0.4909 0.4988; 0.5371 0.5091 0.0012", "Ta": "0.0000 0.5000 0.7500; 0.0000 0.5000 0.2500; 0.5000 0.0000 0.7500; 0.5000 0.0000 0.2500", "O": "0.0193 0.5838 0.5003; 0.9807 0.4162 0.9997; 0.2077 0.2068 0.7067; 0.5193 0.9162 0.5003; 0.2113 0.2079 0.2929; 0.4807 0.0838 0.9997; 0.2923 0.7068 0.7933; 0.2887 0.7079 0.2071; 0.7077 0.2932 0.7067; 0.7923 0.7932 0.7933; 0.7113 0.2921 0.2929; 0.7887 0.7921 0.2071"}}, "run_times": ["a search with the learned potential PET-MAD, 2 runs (20 atoms): 82 to 101 s each on 16 vCPUs (AMD EPYC, Intel Xeon).", "PBEsol relaxation in VASP, 6 runs (20 atoms): 74 to 219 s each on 16 vCPUs (AMD EPYC, Intel Xeon).", "PBEsol forces on displaced atoms in VASP, 5 runs (20 atoms): 404 to 676 s each on 16 vCPUs (AMD EPYC, Intel Xeon).", "r²SCAN+rVV10 relaxation in VASP, 2 runs (20 atoms): 990 to 1,005 s each on 16 vCPUs (AMD EPYC).", "PBEsol permittivity and Born charges by perturbation theory in VASP, 3 runs (20 atoms): 454 to 524 s each on 16 vCPUs (AMD EPYC).", "r²SCAN+rVV10 forces on displaced atoms in VASP, 7 runs (20 atoms): 413 to 849 s each on 16 vCPUs (AMD EPYC, Intel Xeon).", "r²SCAN+rVV10 forces on a crystal that slides across the grid in VASP, 4 runs (20 atoms): 260 to 387 s each on 16 vCPUs (AMD EPYC, Intel Xeon).", "r²SCAN+rVV10 relaxation under constant forces in VASP (20 atoms): 835 s on 16 vCPUs (AMD EPYC).", "r²SCAN+rVV10 levels on a fine mesh in VASP (20 atoms): 354 s on 16 vCPUs (AMD EPYC).", "PBEsol relaxation under constant forces in VASP (20 atoms): 175 s on 16 vCPUs (AMD EPYC).", "PBEsol levels on a fine mesh in VASP, 3 runs (20 atoms): 136 to 158 s each on 16 vCPUs (AMD EPYC).", "LDA relaxation in VASP, 2 runs (20 atoms): 137 to 160 s each on 16 vCPUs (AMD EPYC).", "LDA forces on displaced atoms in VASP, 2 runs (20 atoms): 420 to 421 s each on 16 vCPUs (AMD EPYC).", "LDA permittivity and Born charges by perturbation theory in VASP (20 atoms): 352 s on 16 vCPUs (Intel Xeon).", "LDA relaxation under constant forces in VASP (20 atoms): 154 s on 16 vCPUs (AMD EPYC).", "LDA levels on a fine mesh in VASP (20 atoms): 230 s on 16 vCPUs (AMD EPYC).", "HSE06 single point in VASP, 2 runs (20 atoms): 425 to 523 s each on 32 vCPUs (AMD EPYC).", "dielectric-dependent hybrid single point in VASP (20 atoms): 307 s on 32 vCPUs (AMD EPYC)."]}